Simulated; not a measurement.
{"formula": "VPd6Au2", "space_group": "P-62m", "property": "Bader charges", "method": {"name": "r²SCAN, with Bader's analysis of the density", "program": "our DFT code", "known_error": "In our tests on over 100 crystals, our DFT code's and VASP's mean charges of an element differed by 0.01 e in the median, and by about 0.3 e at most, in perchlorates, where our DFT code's match a calculation with all the electrons."}, "notes": ["Sites are numbered by element in the order of the structure's list, and are given only where an element's atoms differ by 0.05 e or more.", "A Bader charge is not an oxidation state: in a salt it's usually smaller, and in an alloy it also counts how the atoms share the space.", "Our own script averages the atoms' charges, and gives any maximum of the density on a bond between two like atoms of a non-metal or metalloid to those atoms.", "The values leave out spin–orbit coupling."], "caution": "Some of these results are doubtful; see the notes after them.", "values": {"mean_charges_e": null}, "structure": {"cell": {"a": 7.598, "c": 2.784}, "sites": [["V", "1a", 0, 0, 0], ["Pd", "3f", 0.3435, 0, 0], ["Pd", "3g", 0.7155, 0, 0.5], ["Au", "2d", "1/3", "2/3", 0.5]], "relaxed_in": "r²SCAN", "starting_structure": "a calculated one from the Alexandria database"}, "ground_state": {"method": "r²SCAN", "program": "our DFT code", "energy_above_hull_meV_per_atom": 13, "magnetic_order": "antiferromagnetic"}, "notes_on_the_results": {"notes": ["A run for this analysis departs from the ground state's: a moment differs by 0.90 μB. So one of the two isn't converged, or they are in different states. For that reason its figures, which follow, don't count as the crystal's values.", "Bader charges, in e, as each element's mean: V +1.25, Pd −0.15 and Au −0.17.", "Where an element's atoms differ, their charges by site are: Pd1 −0.09 and Pd2 −0.21.", "The atoms' regions have mean volumes, in Å³, of: V 9.4, Pd 15.7 and Au 17.7.", "The remaining notes are on the crystal's structure and ground state.", "Only some starts reach its moments, and DFT often gives such a metal moments that the real one lacks, so this one's may not be real."]}, "run_times": {"this_property": ["Our DFT code, r²SCAN single point with Bader charges, 2 runs (18 atoms, 441 k-points, spin-polarised): 3.0 to 3.2 min each on 16 vCPUs (AMD EPYC)."]}}